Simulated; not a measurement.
{"formula": "SrCuGe", "space_group": "P-6m2", "property": "optical response and colour of a metal", "method": {"name": "r²SCAN", "program": "dft", "known_error": "In our tests on 21 metals, its reflectance near 633 nm missed the measured one by 4 percentage points in the median, but by 19 to 28 in copper, TiN and AuAl₂, and in an earlier test by 38 in VN."}, "notes": ["The spectrum is that of independent particles, without local fields or spin–orbit coupling. The free electrons' damping isn't calculated, but taken as 0.1 eV. The transitions between bands are smeared by 0.1 eV, and their lifetimes, which would smooth peaks and dips, are left out.", "r²SCAN puts the filled d bands of Cu too high, so any transitions from them begin too low, in a true metal by some tenths of an eV.", "The lowest plasmon is taken as the first energy at which ε₁ rises through zero with an ε₂ under 2, or under 5 if that zero is sharp. The strongest peak of energy loss can lie far higher."], "values": {"unscreened_plasma_energy_of_free_electrons_eV": 4.77, "least_unscreened_plasma_energy_over_polarisations_eV": 2.16, "polarisation_of_plasmon_and_onset": "across c", "lowest_plasmon_eV": 3.11, "interband_onset_eV": null, "width_of_clear_window_above_plasmon_eV": 0.0, "reflectance_percent": {"450 nm": 54, "550 nm": 67, "633 nm": 65, "650 nm": 64}, "permittivity_at_633_nm": {"ε1": -6.5, "ε2": 9.2}, "interband_ε2": {"0.5 eV": 1.8, "0.75 eV": 1.5, "1 eV": 10, "1.25 eV": 26, "1.5 eV": 20, "2 eV": 8.4, "3 eV": 3.5, "5 eV": 5.6}, "plasmonic_quality_−ε1/ε2_at_633_nm": 0.71, "colour_CIELAB": {"L*": 85, "a*": -6, "b*": 11, "C*": 12}, "sunlight_absorbed_by_an_opaque_piece_percent": 43, "daylight_through_a_10_nm_film_percent": 38, "width_of_hyperbolic_range_eV": 0.38, "absorption_of_a_small_sphere_in_water_um2_per_um3": {"400 to 700 nm": 37, "700 to 1350 nm": 3.5}, "mean_interband_ε2_from_800_to_2500_nm": 13}, "structure": {"cell": {"a": 4.173, "c": 4.64}, "sites": [["Sr", "1a", 0, 0, 0], ["Cu", "1d", "1/3", "2/3", 0.5], ["Ge", "1f", "2/3", "1/3", 0.5]], "relaxed_in": "r²SCAN", "starting_structure": "a calculated one from the Materials Project"}, "ground_state": {"method": "r²SCAN", "program": "dft", "energy_above_hull_meV_per_atom": 21, "magnetic_order": "none"}, "notes_on_the_results": {"notes": ["A reflectance is a flat surface's at normal incidence, and the colour is that of its mirror reflection in daylight. They and ε are means over polarisations. The film is free-standing, and the sunlight is AM1.5G. The sphere is far smaller than the wavelength, and a value for a range is a mean over photon energy.", "The crystal is so anisotropic that the film is calculated from the whole tensor of ε, and not from its mean. The film's value is the daylight that passes through flat grains which are much wider than the wavelength, averaged over all their orientations, for unpolarised light that falls face on. A single crystal 10 nm thick would pass 33 to 47%, depending on its orientation. A film whose grains are far smaller than its thickness would pass 38%, by Bruggeman's effective medium. We haven't tested either model of the grains against a measured film, and grains of a size between them can give a value outside both.", "The free electrons' plasma energy is 4.77 eV (5.6 across c and 2.2 along c). The plasmon is given for light polarised across c, where the crystal conducts best. That polarisation's ε₁ first rises through zero at 0.94 eV, but with an ε₂ of 13 that is too damped to count as a plasmon. The lowest zero that is sharp, or has little loss, is the plasmon at 3.11 eV. By axis, the lowest plasmons are: 3.11 eV (a zero at 0.94 eV is too damped) across c and 0.68 eV along c.", "Up to 8 eV, the mean ε₂ of the transitions between bands has local peaks of 28 at 1.3 eV and 8.1 at 4.0 eV. For light polarised across c, the ε₂ of the transitions between bands is already over 1 at 0.3 eV, the lowest energy that is looked at, so no onset is given. It is over 1 at the plasmon, so no clear window, in which it would stay under 1, opens there.", "At 633 nm, by axis, ε is −17 + 11i across c and 14 + 6.2i along c. Depending on the polarisation, it reflects 79% across c and 36% along c, a contrast of 42 points by the unrounded values.", "Between 0.5 and 5 eV, a small sphere of it in water absorbs with its most prominent peak at 2.73 eV, where its cross-section for each volume is 108 μm² per μm³ and ε is −3.5 + 1.9i for the polarisation that absorbs most. The sphere's plasmon needs ε₁ near −3.5 and a small ε₂.", "From 1.81 eV to 2.19 eV the crystal is hyperbolic: ε₁ is negative for one polarisation and positive for another, and in both larger in size than ε₂. The loss matters least at 2.02 eV, where ε is −16 + 8.8i across c and 14 + 7.9i along c. Its lower end is set by the negative ε₁, and just beyond it ε is −18 + 18i across c. Its upper end is set by the positive ε₁, and just beyond it ε is 12 + 12i along c."]}, "run_times": {"this_property": ["r²SCAN single point with independent-particle optics (3 atoms, 1,210 k-points, 48 bands, k·p interpolation between the k-points): 39 s on 4 vCPUs (Intel Xeon)."]}}